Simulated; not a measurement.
{"formula": "C6H4Cl3N", "space_group": "P2_1", "property": "Bader charges", "method": {"name": "r²SCAN+rVV10, with Bader's analysis of the density", "program": "our DFT code", "known_error": "In our tests on over 100 crystals, our DFT code's and VASP's mean charges of an element differed by 0.01 e in the median, and by about 0.3 e at most, in perchlorates, where our DFT code's match a calculation with all the electrons."}, "notes": ["Sites are numbered by element in the order of the structure's list, and are given only where an element's atoms differ by 0.05 e or more.", "A Bader charge is not an oxidation state: in a salt it's usually smaller, and in an alloy it also counts how the atoms share the space.", "Our own script averages the atoms' charges, and gives any maximum of the density on a bond between two like atoms of a non-metal or metalloid to those atoms.", "The remaining notes are on the crystal's structure and ground state.", "In a crystal of molecules, the gap in r²SCAN+rVV10 was typically 35 to 45% narrower than by G₀W₀ in our tests."], "values": {"mean_charges_e": {"C": 0.15, "H": 0.27, "N": -1.23, "Cl": -0.24}, "charges_of_unlike_sites_e": {"C1": 0.07, "C2": 0.06, "C3": 0.06, "C4": 0.07, "C5": 0.07, "C6": 0.07, "C7": 0.06, "C8": 0.07, "C9": 0.06, "C10": 0.55, "C11": 0.53, "C12": 0.07, "H1": 0.1, "H2": 0.11, "H3": 0.11, "H4": 0.1, "H5": 0.43, "H6": 0.44, "H7": 0.45, "H8": 0.44}, "mean_basin_volumes_Å3": {"C": 9.3, "H": 4.9, "N": 15.7, "Cl": 28.8}}, "structure": {"cell": {"a": 13.029, "b": 3.741, "c": 15.671, "beta": 111.34}, "sites": [["C", "2a", 0.1096, 0, 0.4194], ["C", "2a", 0.1352, 0.9508, 0.5126], ["C", "2a", 0.1467, 0.7455, 0.0163], ["C", "2a", 0.1782, 0.8035, 0.1098], ["C", "2a", 0.1839, 0.1589, 0.3864], ["C", "2a", 0.2187, 0.8398, 0.9733], ["C", "2a", 0.2367, 0.0675, 0.5726], ["C", "2a", 0.2799, 0.9517, 0.16], ["C", "2a", 0.2848, 0.2693, 0.4484], ["C", "2a", 0.3151, 0.234, 0.5437], ["C", "2a", 0.3221, 0.996, 0.02], ["C", "2a", 0.3495, 0.0442, 0.1145], ["H", "2a", 0.0681, 0.6254, 0.977], ["H", "2a", 0.0785, 0.8214, 0.5387], ["H", "2a", 0.1638, 0.1961, 0.3137], ["H", "2a", 0.3052, 0.9947, 0.2331], ["H", "2a", 0.3568, 0.1205, 0.9083], ["H", "2a", 0.4206, 0.3807, 0.6694], ["H", "2a", 0.452, 0.2662, 0.0073], ["H", "2a", 0.4557, 0.5267, 0.5815], ["N", "2a", 0.3938, 0.0793, 0.9764], ["N", "2a", 0.4159, 0.3395, 0.6044], ["Cl", "2a", 0.0166, 0.3547, 0.6571], ["Cl", "2a", 0.0888, 0.6853, 0.1644], ["Cl", "2a", 0.1802, 0.7574, 0.8572], ["Cl", "2a", 0.2693, 0.0006, 0.6891], ["Cl", "2a", 0.3798, 0.4576, 0.4075], ["Cl", "2a", 0.4778, 0.2242, 0.1772]], "relaxed_in": "r²SCAN+rVV10", "starting_structure": "a measured one from the Crystallography Open Database"}, "ground_state": {"method": "r²SCAN+rVV10", "program": "our DFT code", "energy_above_hull_meV_per_atom": 221, "magnetic_order": "none"}, "run_times": {"this_property": ["Our DFT code, r²SCAN+rVV10 single point with Bader charges (56 atoms, 60 k-points): 24 s on 16 vCPUs (AMD EPYC)."]}}